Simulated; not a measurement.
{"fragment": "Al(N(CH3)2)(EtCp)", "formula": "AlC9H15N", "abbreviations": {"EtCp": "ethylcyclopentadienyl, C7H9"}, "face": "IrAl(110)", "about": "Part of a network of reactions for the thermal atomic layer deposition of IrAl on itself. The slab was cut from the crystal at rev-vdW-DF2's lattice (a = 3.006 Å), and is 6.5 Å thick, with its lowest 50% of atoms held and Al and Ir outermost. In rev-vdW-DF2 it had the lowest surface energy, by only 1 to 3%, of 8 endings of 5 low-index faces that aren't polar, each in its smallest cell, at chemical potentials midway between those of the film's equilibria with its two neighbouring solids. In rev-vdW-DF2's tests of this slab with Cl, CO and an adatom, a finer k-mesh than the energies' moved an energy of adsorption by up to 0.04 eV (2.2%), a wider cell (where the site was the same) by 0.02 eV (1.0%), and more held layers by 0.08 eV (4.1%), where the percentages are of those energies' mean size.", "method": "Plane-wave PAW DFT. rev-vdW-DF2 made the structures and vibrations, from starts that learned potentials proposed, and r²SCAN+rVV10, optB88-vdW and RPBE are single points on those structures. optB88-vdW is close kin to rev-vdW-DF2, so their agreement shows little, and RPBE has no dispersion, so it binds large fragments too weakly. A star marks what is adsorbed. Each fragment is alone in its cell on a clean face, where a film that grows is crowded and rough. Energies are electronic, with no zero-point energy unless they say so. The slab is Al56Ir56, with its lowest 56 atoms held, in a cell of 1.79 nm² by 25 Å, with a dipole correction. Its k-mesh is 2×2 shifted for structures and 2×2 shifted for energies, which are extrapolated from a Gaussian smearing of 0.2 eV. Each energy had a search for lower electronic states. rev-vdW-DF2's also tested for a magnet, and the other methods have spin only where it found one. Free molecules and solids were relaxed in rev-vdW-DF2 too, in cells and meshes of their own, and each method has one cutoff for them and the slab. Atoms count as bonded within 1.22 times the sum of their covalent radii plus 0.1 Å, and hollows of different stacking aren't told apart. Wavenumbers are with the slab held still, so by the reduced mass the stretch of a bond to one of its atoms is too low, by up to about half where that atom is much the lighter.", "search": "The learned potential PET-MAD relaxed 112 starts, which were made by docking it at random sites. It then tried 96 changes to the lowest. Another learned potential relaxed 144 more starts. DFT relaxed 6 of the proposed structures. Its state came from none of those searches' starts, but from a second search or a saddle's descent.", "known_errors": ["Against 9 binding energies of H, O and small molecules on Ru, Rh and Ir, derived from measurements, the mean absolute error was 0.33 eV (29% of the mean size) in rev-vdW-DF2, 0.49 (43%) in r²SCAN+rVV10, 0.33 (29%) in optB88-vdW and 0.29 (25%) in RPBE. In rev-vdW-DF2, all of them were too strong. RPBE's error is mostly that of NH₃ and two alkanes, which it binds too weakly or not at all. In rev-vdW-DF2, 7 differences between them of over 0.2 eV (0.61 on average) were 25% off, and 100% had the right sign. So rev-vdW-DF2 missed our pass mark (0.2 eV and 25%, with differences under 50% off and 85% right in sign). Trends between faces are barely tested. No measured case had a halogen, a precursor or a large ligand, or was on Mo or a compound.", "In all 26 whole reactions that were checked against tabulated enthalpies (of metal halides, carbonyls and RuO₄), all four methods put the way from the gaseous precursor to the film too far uphill, by a mean 1.6 to 1.9 eV a molecule (47% to 57% of the mean size). Their spread doesn't show this error, and how it's shared among the steps is unknown.", "A random 75 early fragments were searched again, about three times as hard and from another seed. In rev-vdW-DF2 that found a state over 0.1 eV lower (3% of a mean formation energy) in 6 of them, by at most 0.8 eV. The larger ones among them had had about 50 to 65 starts on PET-MAD, where later ones have 112."], "first_starts_that_became_something_else_on_PET-MAD": {"Al(cyclo[C(CH2CH3)CCHCHCH])(N(CH3)2)* + H*": 1, "Al(N(CH3)2)* + (EtCp)*": 1}, "formation_energy_eV": {"reaction": "Al(solid) + 9 CH4(g) + NH3(g) → Al(N(CH3)2)(EtCp)* + 12 H2(g)", "rev-vdW-DF2": 5.35, "r²SCAN+rVV10": 6.01, "optB88-vdW": 5.36, "RPBE": 8.66, "range": "3.31 eV, 52% of their mean size (0.66 eV without RPBE)", "signs": "agree"}, "in_rev-vdW-DF2": {"bonded": "Al to 2 Al and 2 Ir; C to 1 Ir (×4); C to 1 Al", "bonds_to_the_slab_Å": {"Al1–Ir(s)": [2.5, 2.57], "Al1–Al(s)": [2.56, 3.14], "C9–Ir(s)": [2.24], "C10–Ir(s)": [2.22], "C12–Al(s)": [2.3], "C14–Ir(s)": [2.22], "C16–Ir(s)": [2.22]}, "own_bonds_Å": {"C2–C6": 1.53, "C6–C9": 1.52, "C9–C10": 1.45, "Al1–C12": 2.17, "C10–C12": 1.52, "C12–C14": 1.52, "C9–C16": 1.51, "C14–C16": 1.45, "Al1–N22": 1.81, "C18–N22": 1.45, "N22–C23": 1.45}, "bader_charge_e": 0.38, "bader_charges_e": {"Al1": 2.15, "C2": 0.03, "C6": 0.05, "C9": -0.12, "C10": -0.14, "C12": -0.7, "C14": -0.13, "C16": -0.15, "C18": 0.34, "N22": -1.38, "C23": 0.36}, "work_function_eV": {"clean": 5.18, "with_it": 4.43}, "d_band_centre_of_the_bonded_atoms_when_clean_eV": -1.7, "largest_move_of_a_slab_atom_Å": 0.16, "wavenumbers_cm-1": "41 61 70 74 96 126 131 158 169 192 202 220 223 229 238 274 288 329 351 389 406 451 548 595 631 661 753 772 825 860 874 921 931 951 961 964 993 1016 1032 1035 1048 1071 1114 1116 1151 1158 1177 1225 1243 1275 1296 1296 1348 1359 1392 1414 1417 1424 1424 1443 1445 1450 1464 2853 2862 2863 2886 2895 2900 2940 2942 2971 2982 3006 3014 3032 3049 3060", "poses_and_their_eV_above_it_on_the_structures_mesh": [["Al to 2 Al and 2 Ir; C to 1 Ir (×4); C to 1 Al", 0.0], ["Al to 1 Al and 2 Ir; C to 1 Ir (×4); C to 1 Al", 0.15], ["Al to 2 Al and 2 Ir; N to 1 Al", 0.28], ["Al to 2 Al and 2 Ir; N to 1 Al", 0.29], ["Al to 2 Al and 2 Ir; N to 1 Al", 0.34], ["Al to 2 Al and 2 Ir; N to 1 Al", 0.35]], "structure_Å": "Al1 0.00 0.00 1.79; C2 2.12 -5.02 4.32; H3 3.09 -4.53 4.48; H4 1.34 -4.34 4.69; H5 2.10 -5.93 4.93; C6 1.91 -5.36 2.84; H7 2.69 -6.06 2.50; H8 0.94 -5.88 2.71; C9 1.90 -4.11 1.98; C10 0.75 -3.21 1.96; H11 -0.18 -3.54 2.44; C12 1.20 -1.77 2.17; H13 1.02 -1.51 3.24; C14 2.70 -1.84 1.96; H15 3.33 -1.08 2.44; C16 3.13 -3.23 1.94; H17 4.04 -3.56 2.43; C18 -1.11 1.90 3.62; H19 -2.21 1.99 3.62; H20 -0.74 2.27 4.59; H21 -0.72 2.57 2.84; N22 -0.67 0.53 3.39; C23 -1.17 -0.37 4.41; H24 -0.86 -1.41 4.22; H25 -0.79 -0.08 5.42; H26 -2.27 -0.36 4.46; Al(s) 0.95 -1.45 -0.10; Al(s) -1.51 2.04 -0.06; Ir(s) 0.96 1.18 -0.18; Ir(s) -1.52 -0.58 -0.20; Ir(s) 1.00 -4.05 -0.08; Ir(s) 3.39 -2.35 -0.09"}, "notes_on_the_results": {"doubts": ["It has a ring that lies on the slab, and holds its Al by only one carbon, so it's well on the way to splitting."]}, "run_times": ["a search for a fragment's poses with the learned potential PET-MAD (138 atoms): 1,161 s on 16 vCPUs (AMD EPYC).", "relaxations with a learned potential, and not DFT (138 atoms): 54 s on one shared H100.", "rev-vdW-DF2 relaxation of a slab, 7 runs (112 to 138 atoms): 81 to 1,193 s each on 16 vCPUs (AMD EPYC, Intel Xeon).", "rev-vdW-DF2 single point on a slab, with a search for lower electronic states, 3 runs (112 to 138 atoms): 57 to 563 s each on 16 vCPUs (AMD EPYC, Intel Xeon).", "r²SCAN+rVV10 single point on a slab, with a search for lower electronic states, 2 runs (112 to 138 atoms): 215 to 245 s each on 16 vCPUs (AMD EPYC).", "optB88-vdW single point on a slab, with a search for lower electronic states, 2 runs (112 to 138 atoms): 61 to 75 s each on 16 vCPUs (AMD EPYC).", "RPBE single point on a slab, with a search for lower electronic states, 2 runs (112 to 138 atoms): 50 to 63 s each on 16 vCPUs (AMD EPYC).", "rev-vdW-DF2 force constants of an adsorbate by finite differences in the DFT code, 5 runs (138 atoms): 780 to 1,562 s each on 16 vCPUs (AMD EPYC, Intel Xeon)."]}